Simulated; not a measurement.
{"formula": "Ba2La3Cu2CmO10", "space_group": "Amm2", "property": "relaxed structure and formation energy", "method": {"name": "r²SCAN", "program": "dft", "known_error": "On compounds of Pa to Cm in our tests, with or without rVV10, it missed over 50 measured formation enthalpies by 0.07 to 0.08 eV per atom and 147 volumes by 2.2% on average."}, "notes": ["DFT took every step of the relaxation. No distortion of lower symmetry was looked for, except any that an order of spins or orbitals brings, so the crystal may be unstable against one.", "The values with spin–orbit coupling rest on a further run, with no atom moved and the spins started along c. All the others leave it out. With Pa to Cm we haven't tested the coupling's effect on the formation energy against measurement, and it can differ much between functionals and between programs.", "The hull is built from a list of measured and predicted phases of these elements, in the same method. Most of those were relaxed by a learned potential and then loosely by DFT, which in a few left the potential's cell as it was.", "In our tests the cohesive energies of 22 transition metals missed by 0.4 eV per atom on average, and a compound carries its elements' errors in proportion.", "In our tests the cohesive energies of Th to Cm missed by up to 1 eV per atom.", "The density takes Cm's mass number as 247.", "A label such as La1 counts that element's sites, in the structure's order.", "Our list of phases has no other structure of this formula, so none was compared.", "Nearly all the compounds of Cm from which the hull is built are copies of like elements' compounds, so a missing competing phase is likelier than usual.", "r²SCAN binds monovalent Cu in oxides too weakly against divalent Cu and the metal, by about 0.1 eV for each Cu atom in our test against measurement. So it makes Cu₂O unstable against CuO and Cu, though the real one is stable.", "Curium has no stable isotope, so this crystal is radioactive.", "r²SCAN can choose the wrong magnetic order, or give one to a crystal that really has none."], "caution": "Some of these results are doubtful; see the notes after them.", "values": {"formation_energy_eV_per_atom": -2.86, "energy_above_hull_meV_per_atom": 2, "cohesive_energy_eV_per_atom": 5.96, "band_gap_eV": 1.39, "gap_is_direct": false, "least_direct_gap_eV": 2.02, "density_g_per_cm3": 7.53, "volume_Å3_per_atom": 15.02, "magnetic_order": "ferrimagnetic", "kind_of_order_is_decided_in_this_method": false, "net_moment_μB_per_formula_unit": 5.0, "formation_energy_with_spin_orbit_eV_per_atom": -2.856, "band_gap_with_spin_orbit_eV": 1.39, "dimensions_of_bonding": 3, "is_polar": true, "nearest_neighbours_Å": {"Cu–O": 1.93, "Cm–O": 2.31, "La–O": 2.37, "Ba–O": 2.92}, "neighbours": {"Ba": "10 O at 2.92 to 3.04 Å", "La1 and La2": "8 O at 2.37 to 2.66 Å", "Cu1 and Cu2": "4 O at 1.93 to 1.94 Å [CuO₄ square, angles 87 to 93°]", "Cm": "8 O (2 at 2.31, 2 at 2.50 and 4 at 2.60 Å)", "O1": "1 Cu at 1.94 Å, 3 La (1 at 2.38 and 2 at 2.63 Å) and 2 Ba at 2.99 Å", "O2": "1 Cu at 1.94 Å, 1 Cm at 2.31 Å, 2 La at 2.66 Å and 2 Ba at 2.95 Å", "O3": "3 La (1 at 2.49, 1 at 2.53 and 1 at 2.54 Å), 1 Cm at 2.50 Å and 2 Ba at 2.92 Å", "O4": "1 Cu at 1.93 Å, 2 La at 2.37 and 2.64 Å, 1 Cm at 2.60 Å and 2 Ba at 2.92 and 3.04 Å"}, "shortest_distances_of_other_pairs_Å": {"La–Cm": 3.33, "Ba–Cu": 3.35, "Cu–Cm": 3.36, "La–La": 3.36, "La–Cu": 3.37, "Ba–Cm": 3.84, "Ba–La": 3.84}, "lowest_mixture_of_other_formulas": [{"formula": "BaLa2CuO5", "space_group": "P4/mbm", "share_of_atoms": 0.75, "formation_energy_eV_per_atom": -2.884, "structure_is_from": "our own calculations"}, {"formula": "BaCuCm2O5", "space_group": "P4/mbm", "share_of_atoms": 0.25, "formation_energy_eV_per_atom": -2.795, "structure_is_by_analogy": true}], "energy_above_that_mixture_meV_per_atom": 2}, "structure": {"cell": {"a": 5.849, "b": 9.643, "c": 9.588}, "sites": [["Ba", "4d", 0, 0.2478, 0], ["La", "2b", 0.5, 0, 0.4203], ["La", "4e", 0.5, 0.1743, 0.7479], ["Cu", "2a", 0, 0, 0.2448], ["Cu", "2a", 0, 0, 0.7509], ["Cm", "2b", 0.5, 0, 0.0729], ["O", "4c", 0.2374, 0, 0.61], ["O", "4c", 0.2388, 0, 0.892], ["O", "4e", 0.5, 0.2476, 0.9964], ["O", "8f", 0.2395, 0.1377, 0.2433]], "relaxed_in": "r²SCAN", "before_relaxation": {"source": "a guess, made by putting other elements into another crystal's structure, with its cell estimated from like compounds, by learned potentials and a fit to DFT's volumes", "space_group": "Amm2", "cell": {"a": 5.844, "b": 9.595, "c": 9.606}, "sites": [["Ba", "4d", 0, 0.2481, 0], ["La", "2b", 0.5, 0, 0.4251], ["La", "4e", 0.5, 0.1754, 0.7502], ["Cu", "2a", 0, 0, 0.248], ["Cu", "2a", 0, 0, 0.7506], ["Cm", "2b", 0.5, 0, 0.0751], ["O", "4c", 0.2385, 0, 0.6089], ["O", "4c", 0.2395, 0, 0.8919], ["O", "4e", 0.5, 0.2481, 0.9987], ["O", "8f", 0.2405, 0.1386, 0.2463]]}}, "notes_on_the_results": {"notes": ["Through its 10 O, Ba shares faces with 6 La and 2 Cm, edges with 4 Ba and 4 Cu, and corners with 2 Ba, 6 La and 2 Cm. Through its 8 O, La1 shares faces with 4 Ba, 4 La and 1 Cm, edges with 2 Cu, and corners with 4 Ba, 2 Cu and 2 Cm. Through its 8 O, La2 shares faces with 4 Ba, 3 La and 2 Cm, edges with 2 Cu, and corners with 4 Ba, 2 La and 2 Cu. Through its 4 O, Cu1 shares edges with 4 Ba, 2 La and 2 Cm, and corners with 4 La. Through its 4 O, Cu2 shares edges with 4 Ba and 4 La, and corners with 2 La and 2 Cm. Through its 8 O, Cm shares faces with 4 Ba and 5 La, edges with 2 Cu, and corners with 4 Ba, 2 La and 2 Cu.", "The formation energy is relative to bcc Ba, double hcp La, fcc Cu, antiferromagnetic distorted double hcp Cm and O₂ molecules.", "The relaxed crystal is itself among the listed phases, one built by analogy with a form of Ba₂La₃NdCu₂O₁₀.", "The magnetic order is undecided, since the lowest states are too close to rank with confidence.", "The band gap runs from the top of the valence bands at the zone-boundary point k = (0.5, 0, 0) in the minority spin to the bottom of the conduction bands at a point near k = (0.5, 0.03, 0.57) in the other. The least direct gap within one spin lies at a point near k = (0.27, 1, 0). Here k is in the reciprocal axes of the conventional cell.", "Without a U, the gap in r²SCAN of a compound with moments on an open d shell can be several times too narrow."]}, "run_times": {"relaxation_and_ground_state": ["r²SCAN single point, 12 runs (spin-polarised): from 27 s (18 atoms, 24 k-points, light settings) to 93 s (36 atoms, 12 k-points, light settings) on 4 vCPUs (Intel Xeon), summing to 12 min.", "r²SCAN single point, 13 runs (spin-polarised): from 22 s (36 atoms, 12 k-points, light settings) to 3.2 min (36 atoms, 72 k-points) on 16 vCPUs (Intel Xeon), summing to 11 min.", "r²SCAN relaxation, 3 runs (spin-polarised): from 69 s (18 atoms, 32 k-points, 8 steps) to 1.9 min (36 atoms, 16 k-points, 6 steps) on 16 vCPUs (Intel Xeon), summing to 4.6 min.", "r²SCAN single point with band energies, 4 runs (18 atoms, spin-polarised): from 32 s (24 k-points, bands at 19 k-points) to 2.5 min (144 k-points, bands at 56 k-points) on 16 vCPUs (Intel Xeon), summing to 6.0 min.", "r²SCAN+SOC single point with band energies (18 atoms, 24 k-points, bands at 19 k-points): 3.7 min on 16 vCPUs (Intel Xeon).", "Together these used 7.5 vCPU-hours."]}}